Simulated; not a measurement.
{"formula": "Fe4N", "space_group": "Pm-3m", "property": "orbital make-up of the electronic states", "method": {"name": "r²SCAN, with Löwdin's projections of the states", "program": "our DFT code", "known_error": "In our tests on 61 crystals, our DFT code and VASP agreed within 0.05 eV on a centre and 1 point on a share nine times in ten, but another choice of orbitals often changes a share by 10 to 60% of itself, and typically moves a centre by 0.1 eV, or by 0.3 for an early metal's d and 0.7 for a metal's p."}, "notes": ["Our DFT code projects the states on free atoms' orbitals, made orthogonal by Löwdin's method, and our own script averages over energy, so counts and shares are approximate.", "A shell's centre is the mean energy of the middle 80% of its filled states, over all its element's atoms, and its marks are the means around their 10% and 90% points. Its count includes its share of the bonds, so a formally empty shell has one too.", "What a shell has below the lowest energy that is counted, as in the 2s bands of N, O and F, is left out, so its count can be short.", "Energies are from the Fermi level, and states are counted down to −12 eV. A shell may have gaps between its marks, so its centre is a mean and needn't be a level. Weight in a distant band can pull a mark far out, and the centre too.", "Densities of states are of both spins, and are converged to about 5%, except beside narrow peaks and in dips. Those at the Fermi level are averaged over about 0.1 eV, so beside a steep edge they take in its tail.", "The rest of the states lies in shells that aren't named, such as most elements' outer s, or in no orbital, as between the atoms. Most metals' empty p shells aren't projected on, so their neighbours' counts and shares take in part of that weight.", "The remaining notes are on the crystal's structure and ground state.", "r²SCAN can give a metal moments that are too large, or that the real one lacks, and can choose the wrong order."], "structure": {"cell": {"a": 3.791}, "sites": [["Fe", "1a", 0, 0, 0], ["Fe", "3c", 0, 0.5, 0.5], ["N", "1b", 0.5, 0.5, 0.5]], "relaxed_in": "r²SCAN", "starting_structure": "a calculated one from the Materials Project"}, "values": {"filled_shells": {"Fe 3d": {"electrons_per_atom": 6.6, "centre_eV": -3.01, "lower_mark_eV": -5.4, "upper_mark_eV": -1.0}, "N 2p": {"electrons_per_atom": 4.4, "centre_eV": -6.92, "lower_mark_eV": -8.6, "upper_mark_eV": -2.8}}, "states_at_the_fermi_level_per_eV_per_atom": 0.48, "mean_states_per_eV_per_atom_in_ranges_from_the_fermi_level": {"−1.5 to 0 eV": 0.64, "−0.3 to 0 eV": 0.6, "0 to 0.3 eV": 0.56, "0 to 1.5 eV": 0.76}, "shares_at_the_fermi_level_percent": {"Fe 3d": 86, "N 2p": 4, "the rest": 10}, "states_at_the_fermi_level_per_eV_per_atom_of_its_element": {"Fe 3d": 0.52, "N 2p": 0.092}}, "ground_state": {"method": "r²SCAN", "program": "our DFT code", "energy_above_hull_meV_per_atom": 20, "magnetic_order": "ferromagnetic"}, "notes_on_the_results": {"notes": ["Within 1.5 eV of the Fermi level the density of states, per eV and atom and averaged over about 0.1 eV, is highest (1.22) at +1.45 eV. Within 1.5 eV of the Fermi level it is lowest (0.42) at −0.60 eV."]}, "run_times": {"this_property": ["Our DFT code, r²SCAN single point with density of states (5 atoms, 9×9×9 k-mesh, 17×17×17 k-mesh for the density of states, spin-polarised): 25 s on 4 vCPUs (Intel Xeon)."]}}